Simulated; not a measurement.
{"formula": "NaCaIrH6", "space_group": "F-43m", "property": "lattice thermal conductivity", "of": {"temperature_K": 300}, "method": {"name": "the phonons' Boltzmann equation with three-phonon, four-phonon and isotope scattering, and wave-like tunnelling between branches, on forces from r²SCAN", "program": "The DFT code, and phono3py 4.13, with our own scripts for the force constants, the four-phonon rates and the isotopes' scattering", "known_error": "In our test of r²SCAN near 300 K on 44 crystals that are bonded in three dimensions, it lay typically 13% above single crystals' measured values and 50% above polycrystals', and one in ten was off by a factor of 2. None of those was a metal or a magnet, or held hydrogen. Our first tests had four-phonon rates from the quartic constants alone. With this record's method, on r²SCAN's or r²SCAN+rVV10's forces from the DFT code, 68 crystals' conductivities near 300 K lay a median of 12% above their measured values, and missed them by a factor of 1.3 on average. Most of those have no molecular ion."}, "notes": ["The crystal is taken as perfectly ordered, and any mixing of its elements on one kind of site, as in a solid solution, would usually lower the conductivity, and greatly if their masses differ widely.", "The conductivity is a mean over directions, for the perfect lattice as it is at 0 K, whether or not that survives to this temperature.", "The force constants were fitted to the forces in 72 randomly displaced supercells, with Born charges found by perturbation theory with r²SCAN.", "The strongest bonds set the cubic forces' share, which says little of a loosely held atom.", "The carriers' medians are weighted by the heat that each mode carries, and that of the free path needn't be the product of the other two. These medians follow whichever modes still carry the heat, so more scattering can raise them.", "Branches are counted from the lowest at each wavevector.", "The phonons' mesh has 1,331 wavevectors, and a listed mode's share of the heat is that of all its equivalent wavevectors together. The modes nearest Γ also stand for the longer waves that the mesh misses, so their shares, and those of the lowest frequencies, depend on the mesh. The four-phonon rates are sampled at random, so the lifetime and share of a mode that is scattered mostly that way can be far off.", "Tunnelling between branches is in the conductivity, and is left out of the shares of the heat and of the medians.", "The grains' walls are taken to scatter every phonon.", "Hydrogen's zero-point motion is large, and its effect on the force constants is left out. In our test, r²SCAN gave LiH 1.5 times its measured conductivity, and NaH 3 times a pressed pellet's.", "Wavevectors q are in the reciprocal axes of the conventional cell.", "The values leave out spin–orbit coupling.", "The remaining notes are on the crystal's structure and ground state.", "The gap in r²SCAN is typically 20 to 30% too narrow, by our tests.", "With spin–orbit coupling a gap in r²SCAN is usually too narrow, so it needn't be nearer the real one than the gap without."], "values": {"conductivity_W_per_m_K": 8.3, "isotopically_pure_conductivity_W_per_m_K": 8.4, "conductivity_in_100_nm_grains_W_per_m_K": 5.6, "frequency_below_which_heat_is_carried_in_100_nm_grains_cm-1": {"50%": 75, "90%": 165}, "percent_of_heat_by_the_lowest_three_branches_in_100_nm_grains": 80, "lattice_thermal_diffusivity_mm2_per_s": 4.2, "isochoric_heat_capacity_MJ_per_m3_K": 1.97, "heat_carriers": {"median_free_path_nm": null, "median_speed_km_per_s": 2.3, "median_lifetime_ps": null, "percent_of_heat_capacity_that_carries_half_the_heat": null}, "frequency_below_which_heat_is_carried_cm-1": {"50%": 63, "90%": 157}, "percent_of_heat_by_frequency_cm-1": {"0 to 20": 7, "20 to 40": 20, "40 to 60": 19, "60 to 80": 20, "80 to 100": 14, "100 to 120": 6, "120 to 140": 0, "140 to 160": 5, "160 to 180": 5, "over 180": 4}, "percent_of_heat_by_branch": {"1": 28, "2": 27, "3": 30, "4": 2, "5": 3, "6": 5, "7 to 27": 5}, "modes_that_carry_the_most_heat": [{"branch": 3, "at": "q = (2/11, 0, 0)", "equivalent_wavevectors": 6, "frequency_cm-1": 36, "speed_km_per_s": 4.1, "lifetime_ps": null, "percent_of_heat": null}, {"branch": 3, "at": "q = (3/11, 1/11, 1/11)", "equivalent_wavevectors": 24, "frequency_cm-1": 58, "speed_km_per_s": 3.8, "lifetime_ps": null, "percent_of_heat": null}, {"branch": 1, "at": "q = (2/11, 2/11, 0)", "equivalent_wavevectors": 12, "frequency_cm-1": 30, "speed_km_per_s": 2.4, "lifetime_ps": null, "percent_of_heat": null}, {"branch": 3, "at": "q = (1/11, 1/11, 1/11)", "equivalent_wavevectors": 8, "frequency_cm-1": 32, "speed_km_per_s": 4.3, "lifetime_ps": null, "percent_of_heat": null}, {"branch": 2, "at": "q = (1/11, 1/11, 1/11)", "equivalent_wavevectors": 8, "frequency_cm-1": 19, "speed_km_per_s": 2.5, "lifetime_ps": null, "percent_of_heat": null}, {"branch": 1, "at": "q = (1/11, 1/11, 1/11)", "equivalent_wavevectors": 8, "frequency_cm-1": 19, "speed_km_per_s": 2.5, "lifetime_ps": null, "percent_of_heat": null}, {"branch": 1, "at": "q = (3/11, 3/11, 1/11)", "equivalent_wavevectors": 24, "frequency_cm-1": 45, "speed_km_per_s": 2.2, "lifetime_ps": null, "percent_of_heat": null}, {"branch": 1, "at": "q = (5/11, 3/11, 1/11)", "equivalent_wavevectors": 48, "frequency_cm-1": 59, "speed_km_per_s": 2.0, "lifetime_ps": null, "percent_of_heat": null}], "heat_capacity_weighted_anharmonic_linewidth_percent_of_frequency": 1.2, "cubic_forces_at_classical_thermal_displacements_percent_of_harmonic": 19, "four_phonon_percent_of_heat_carrying_phonons_scattering": 15, "tunnelling_percent_of_conductivity": 2}, "structure": {"cell": {"a": 7.175}, "sites": [["Na", "4a", 0, 0, 0], ["Ca", "4b", 0.5, 0.5, 0.5], ["Ir", "4c", 0.25, 0.25, 0.25], ["H", "24g", 0.0177, 0.25, 0.25]], "relaxed_in": "r²SCAN", "starting_structure": "a calculated one from the Materials Project"}, "ground_state": {"method": "r²SCAN", "program": "dft", "energy_above_hull_meV_per_atom": 0, "magnetic_order": "none"}, "notes_on_the_results": {"notes": ["The isotopes' scattering is by Tamura's formula, with each atom's density of modes from our own sum over 37,037 wavevectors, in place of phono3py's widths.", "The four-phonon rates are our own sum of the golden rule. Beside the quartic constants, their amplitude has the cubic ones in second order, which cancel much of the quartic term where stiff bonds swing. Here four-phonon scattering still gives much of the mean linewidth. Small errors in the fitted constants can spoil that cancellation, so the linewidth may be too high, and the conductivity too low.", "Resonances, which the three-phonon rates already count, are subtracted from the four-phonon ones, and a rate that then falls below zero is set to zero.", "In a piezoelectric crystal single modes' lifetimes are sensitive to the dynamical quadrupoles, which are left out. So the listed modes have no lifetimes or shares of the heat, and only the speed is given for the carriers.", "The conductivity would be 27% higher without four-phonon scattering, and 3% lower in the relaxation-time approximation.", "Our own correction for the longest sound waves, which phono3py's mesh samples poorly, gives 9% of the conductivity.", "By the fitted force constants, the lowest optical mode at Γ is 162 cm⁻¹, with 51% of its kinetic energy on Na, 26% on Ca and 23% on Ir; and the lowest mode of the waves that double the cell, at L, is 69 cm⁻¹, moving the atoms mostly across the wavevector, with 86% of its kinetic energy on Ir. A mode can be low because its atoms are heavy, so these shares needn't show which atom is held most loosely.", "A separate calculation of its harmonic spectrum, by frozen waves, found no imaginary mode at its own wavevectors."]}, "run_times": {"this_property": ["Drawing of randomly displaced supercells: 1 s on 4 vCPUs (AMD EPYC).", "r²SCAN single point, 44 runs: from 9 s (27 atoms, 24 k-points) to 16 s (36 atoms, 16 k-points) on 4 vCPUs (AMD EPYC), summing to 9.5 min.", "r²SCAN single point, 32 runs: from 6 s (27 atoms, 60 k-points) to 13 s (45 atoms, 36 k-points) on 16 vCPUs (AMD EPYC), summing to 4.1 min.", "r²SCAN DFPT permittivity and Born charges with their ground state (9 atoms, 5×5×5 k-mesh, further k-points of its own for the field's response): 11 s on 4 vCPUs (AMD EPYC).", "phono3py and our own script, phonon Boltzmann transport with three-phonon scattering and randomly sampled four-phonon processes, after a fit of force constants to given forces (9 atoms, 1,331 three-phonon q-points): 23 min on 16 vCPUs (AMD EPYC).", "Together these used 7.8 vCPU-hours."]}}